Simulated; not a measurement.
{"formula": "KPuSnF6", "space_group": "P3", "property": "electric field gradients and quadrupole couplings", "method": {"name": "r²SCAN+U (U = 1 eV on Pu)", "program": "dft", "known_error": "In our tests on 74 crystals, none a known magnet or with a U, 83 quadrupole couplings lay typically 10% from the measured ones, but small ones can be far off, and in four salts with nearly degenerate d orbitals Fe's Mössbauer splittings were mostly 1.6 to 3 times too large."}, "notes": ["The gradients are for atoms at rest. Vzz is the tensor's principal value of largest size. A coupling is the size of eQVzz/h, for the isotope's tabulated quadrupole moment Q (Stone, IAEA, INDC(NDS)-0833, 2021). A site's number counts its element's sites in the structure's order.", "Spin–orbit coupling is left out, which can move the gradients at and beside Pu and Sn. In our tests it moved some heavy elements' by next to nothing, and Bi's in Bi₂Se₃ by over half.", "The gradients are those of the magnetic state, whose order, uneven filling of the orbitals or slight distortion can give a site a gradient or an asymmetry that the structure's symmetry forbids. Where it makes a site's atoms differ, the largest is given. An NQR line leaves out the hyperfine field of that order, which would split it.", "The remaining notes are on the crystal's structure and ground state.", "r²SCAN+U can choose the wrong magnetic order, or give one to a crystal that really has none."], "caution": "The crystal's structure or ground state is in some doubt; see the notes after the results.", "structure": {"cell": {"a": 6.512, "c": 3.78}, "sites": [["K", "1a", 0, 0, 0], ["Pu", "1b", "1/3", "2/3", 0.4292], ["Sn", "1c", "2/3", "1/3", 0.7878], ["F", "3d", 0.1041, 0.6764, 0.9202], ["F", "3d", 0.3729, 0.0666, 0.4512]], "relaxed_in": "r²SCAN+U (U = 1 eV on Pu)", "starting_structure": "a calculated one from the Alexandria database"}, "values": {"sites": {"K": {"Vzz_1e21_V_per_m2": 3.48, "asymmetry": 0.0, "Vzz_axis": "along c", "isotope": "39K", "quadrupole_coupling_size_MHz": 5.07, "highest_NQR_line_MHz": 2.54}, "Pu": {"Vzz_1e21_V_per_m2": null}, "Sn": {"Vzz_1e21_V_per_m2": -7.9, "asymmetry": 0.0}, "F1": {"Vzz_1e21_V_per_m2": -3.32, "asymmetry": 0.44}, "F2": {"Vzz_1e21_V_per_m2": 5.44, "asymmetry": 0.52}}}, "ground_state": {"method": "r²SCAN+U", "program": "dft", "energy_above_hull_meV_per_atom": 62, "magnetic_order": "antiferromagnetic"}, "notes_on_the_results": {"notes": ["In 10²¹ V/m², Vzz comes out as −0.61 (asymmetry 0.04) at Pu. That isn't given as a value, since the f shell may be partly filled, and this calculation can't be relied on for which of its orbitals are filled.", "The remaining notes are on the crystal's structure and ground state.", "The ground state's moments on plutonium are the spins alone, without the orbital moments that spin–orbit coupling brings. The real moments on plutonium, and their order, may be quite different, or they may vanish.", "The electrons with a U may settle in several states, and this is the lowest that a search found in this cell."]}, "run_times": {"this_property": ["r²SCAN+U single point with electric field gradients (18 atoms, 144 k-points, spin-polarised): 82 s on 16 vCPUs (Intel Xeon)."]}}